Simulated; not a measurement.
{"formula": "MgCr2Ge4O12", "space_group": "C2", "property": "band gap", "method": {"name": "HSE06, without phonons or spin–orbit coupling", "program": "dft", "known_error": "In our tests on 44 magnetic insulators of 3d metals, HSE06 missed the measured gap, mostly an edge of absorption, by 0.7 eV on average, and was usually too wide."}, "notes": ["The least direct gap is taken within one spin.", "Excitations within a partly filled d shell can absorb light far below this gap.", "Coordinates of k are in the reciprocal axes of the conventional cell.", "The remaining notes are on the crystal's structure and ground state.", "r²SCAN+U can choose the wrong magnetic order, or give one to a crystal that really has none."], "caution": "The crystal's structure or ground state is in some doubt; see the notes after the results.", "structure": {"cell": {"a": 10.26, "b": 8.688, "c": 5.431, "beta": 112.46}, "sites": [["Mg", "2a", 0, -0.0005, 0], ["Cr", "2a", 0, 0.6341, 0], ["Cr", "2b", 0, 0.8098, 0.5], ["Ge", "4c", 0.2046, 0.3208, 0.985], ["Ge", "4c", 0.2143, 0.1266, 0.5056], ["O", "4c", 0.1028, 0.6445, 0.3939], ["O", "4c", 0.1076, 0.8158, 0.8995], ["O", "4c", 0.1187, 0.9572, 0.4131], ["O", "4c", 0.139, 0.2563, 0.6584], ["O", "4c", 0.1444, 0.1851, 0.1588], ["O", "4c", 0.1578, 0.5057, 0.0254]], "relaxed_in": "r²SCAN+U (U = 1 eV on Cr)", "starting_structure": "a calculated one from the Materials Project"}, "values": {"band_gap_eV": 4.4, "gap_type": "indirect", "valence_top_at": "zone-boundary point k = (0.5, 0.5, −0.5)", "conduction_bottom_at": "zone-boundary point k = (0, 0, 0.5)", "least_direct_gap_eV": 4.44, "least_direct_gap_at": "zone-boundary point k = (0, 0, 0.5)", "sizes_of_the_largest_moments_within_atomic_spheres_μB": {"Cr": 2.44}}, "ground_state": {"method": "r²SCAN+U", "program": "dft", "energy_above_hull_meV_per_atom": 59, "band_gap_eV": 2.82, "magnetic_order": "ferromagnetic", "kind_of_order_is_decided_in_this_method": false}, "notes_on_the_results": {"notes": ["Both edges belong to the majority spin.", "The remaining notes are on the crystal's structure and ground state.", "The magnetic order is undecided, since the lowest states are too close to rank with confidence.", "The gap depends on the order: in r²SCAN+U and on the same k-points, another state, with opposed spins and no net moment, has a gap that is 0.12 eV wider."]}, "run_times": {"this_property": ["HSE06 single point with band energies (19 atoms, 36 k-points, bands at 4 k-points, spin-polarised): 59 s on 16 vCPUs (AMD EPYC)."]}}